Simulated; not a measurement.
{"formula": "Rb2Sc2Sb2S", "space_group": "I4/mmm", "property": "band gap", "method": {"name": "HSE06, without phonons or spin–orbit coupling, but for the values that name the coupling", "program": "dft", "known_error": "In our tests HSE06 closed several narrow gaps, of up to 0.3 eV, and an optical one of 0.75 eV. A zero can also be false where the real crystal has a lower symmetry."}, "notes": ["The calculation keeps the crystal's symmetry, so it could miss a gap that needs orbitals or charges to order, or atoms to pair."], "structure": {"cell": {"a": 4.924, "c": 18.251}, "sites": [["Rb", "4e", 0, 0, 0.1815], ["Sc", "4c", 0, 0.5, 0], ["Sb", "4e", 0, 0, 0.3955], ["S", "2a", 0, 0, 0]], "relaxed_in": "r²SCAN+rVV10", "starting_structure": "a calculated one from the Alexandria database"}, "values": {"band_gap_eV": 0.0, "band_gap_with_spin_orbit_eV": 0.0}, "ground_state": {"method": "r²SCAN+rVV10", "program": "dft", "energy_above_hull_meV_per_atom": 0, "band_gap_eV": 0.0, "band_gap_with_spin_orbit_eV": 0.0, "magnetic_order": "none"}, "notes_on_the_results": {"notes": ["The valence and conduction bands overlap, by at least 0.45 eV.", "When HSE06 is made self-consistent with spin–orbit coupling, any gap is still under 0.05 eV."]}, "run_times": {"this_property": ["HSE06 single point with band energies (7 atoms, 64 k-points, bands at 5 k-points): 11 s on 16 vCPUs (AMD EPYC).", "HSE06+SOC single point with band energies (7 atoms, 64 k-points, bands at 3 k-points): 4.0 min on 16 vCPUs (Intel Xeon).", "Together these used 66 vCPU-minutes."]}}